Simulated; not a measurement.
{"formula": "CsSmCdSe3", "space_group": "Cmcm", "property": "an insulator's quasiparticle gap, as photoemission measures it", "method": {"name": "G₀W₀, starting from the crystal as relaxed in r²SCAN+rVV10", "program": "dft", "settings": {"start": "r²SCAN"}, "as_run": ["G₀W₀ from r²SCAN, by the DFT code, on the structure that r²SCAN+rVV10 relaxed in the DFT code, with the screening's full dependence on frequency and without spin–orbit coupling or phonons."], "by_quantity": ["band gap, least direct gap: G₀W₀ from r²SCAN"], "in_general": "One step of many-body perturbation theory corrects a starting functional's band edges for screened exchange and correlation. Excitons, phonons and spin–orbit coupling, which usually lower absorption edges, are left out. Started from r²SCAN it averaged 0.1 eV above 24 simple solids' measured gaps, and started from HSE06 0.3, scattering by 0.2. From r²SCAN, shallow filled d levels left gaps too narrow, by 1.4 eV in CuCl and 0.5 in ZnO, probably partly because our basis is incomplete. The DFT code calculates the quasiparticle levels. Our own scripts extrapolate them in plane waves and k-points, interpolate the corrections onto the crystal's denser bands, and for heavy atoms may estimate spin–orbit coupling from its effect in r²SCAN.", "caveats": ["Our PAW files hold the 4f electrons of Sm in the core, as those of a trivalent ion, so its 4f moments and levels are left out unless a method treats that shell by name."]}, "notes": ["G₀W₀ from r²SCAN, by the DFT code, on the structure that r²SCAN+rVV10 relaxed in the DFT code, with the screening's full dependence on frequency and without spin–orbit coupling or phonons.", "The 4f electrons of Sm are held in the core, so this is the gap between the other bands, and any 4f level inside it is missed. There is no harder PAW file with that core, so every run has the usual one for Sm."], "values": {"band_gap_by_G₀W₀_from_r²SCAN_in_eV": 3.63, "least_direct_gap_by_G₀W₀_from_r²SCAN_in_eV": 3.63, "excess_of_the_least_direct_gap_over_the_band_gap_by_G₀W₀_from_r²SCAN_in_eV": 0}, "structure": {"cell": {"a": 4.306, "b": 15.795, "c": 11.225}, "sites": [["Cs", "4c", 0, 0.2572, 0.25], ["Sm", "4a", 0, 0, 0], ["Cd", "4c", 0, 0.5419, 0.25], ["Se", "4c", 0, 0.9399, 0.25], ["Se", "8f", 0, 0.3771, 0.5483]], "relaxed_in": "r²SCAN+rVV10", "starting_structure": "a measured one from the Crystallography Open Database"}, "notes_on_the_results": {"notes": ["Band gap by G₀W₀: 3.63 eV, direct, at Γ.", "In r²SCAN without rVV10, G₀W₀'s two edge states lie 2.61 eV apart. With bare exact exchange in place of r²SCAN's exchange and correlation they would lie 8.8 eV apart, so screening takes back 5.1 eV. The quasiparticles' weights Z are 0.78 at the top and 0.81 at the bottom.", "Convergence: 20 k-points, with the screening and the empty bands cut off at 100 eV, give an unconverged 3.46 eV. Extrapolating the mesh, from 10 and 20 points, changes that by +0.02 eV. Extrapolating the basis, by runs with harder PAW files and cutoffs of up to 260 eV on a coarser mesh, and by a remainder that is fitted to higher cutoffs in small cells, changes it by +0.16 eV. The numerical error is about ±0.06 eV, mostly from the basis."], "on_the_method": {"caveats": ["The numerical error is about ±0.06 eV, mostly from the basis."], "uncertainty_of_the_calculation": {"band gap": "0.06 eV"}}}, "run_times": {"this_calculation": ["G₀W₀@r²SCAN quasiparticle energies with their ground state, 3 runs (12 atoms): from 23 s (10 k-points, 955 bands, 100 eV screening cutoff) to 51 s (4 k-points, 1,925 bands, 165 eV screening cutoff) on 16 vCPUs (AMD EPYC), summing to 1.8 min.", "G₀W₀@r²SCAN quasiparticle energies with their ground state, 2 runs (12 atoms, 4 k-points): 42 s (955 bands, 100 eV screening cutoff) and 1.7 min (1,021 bands, 105 eV screening cutoff) on 4 vCPUs (Intel Xeon).", "G₀W₀@r²SCAN quasiparticle energies with their ground state (12 atoms, 4 k-points, 3,722 bands, 260 eV screening cutoff): 2.6 min on 60 vCPUs (AMD EPYC).", "r²SCAN+rVV10 single point with band energies (12 atoms, 24 k-points, bands at 8 k-points): 13 s on 4 vCPUs (Intel Xeon).", "Together these used 3.3 vCPU-hours."]}}